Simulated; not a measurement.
{"title": "HCl breaking the last Si–Si back bond of (*Si)SiF₃, on Si(100)-(2×1), with one F on each dimer atom (after 2 F₂)", "sort": "cleavage of the last back bond", "process": "chemical etching, by neutral molecules or atoms in a vacuum, with no ions, light or solvent", "equation": "(*Si)SiF₃ + HCl(g) → *SiH + SiClF₃(g)", "notation": "A star marks an atom that is bound to the rest of the solid, a dot a dangling bond, and (g) one molecule or atom in the gas.", "surface": "Si(100)-(2×1), with one F on each dimer atom. The surface had already been through (*Si)₂(*SiF)SiF + F₂(g) → (*Si)₂SiF₂ + *SiF₂. Then came (*Si)₂SiF₂ + F₂(g) → (*Si)SiF₃ + *SiF. Each earlier step gave the lowest such product that a search found, whatever its barrier.", "molecules": ["HCl, hydrogen chloride"], "series": [{"series": "A molecule breaks one of a surface atom's bonds (the proton's relay: none; the surface: Si(100)-(2×1), with one F on each dimer atom; the site: 1; the bond: to *Si (a back bond); the atom's end groups: F₃; the atom's bonds to the solid: 1; the earlier steps: 2 × F₂)", "what_changes": "the etchant", "here": "HCl"}, {"series": "A molecule breaks one of a surface atom's bonds (the etchant: HCl; the proton's relay: none; the atom's end groups: F₃; the atom's bonds to the solid: 1; the earlier steps: 2 × F₂; the kind of bond: one to the solid)", "what_changes": "the surface and its site", "here": "Si(100)-(2×1), with one F on each dimer atom; site 1; (*Si)SiF₃; bond to *Si (a back bond)"}, {"series": "A molecule breaks one of a surface atom's bonds (the etchant: HCl; the proton's relay: none; the surface: Si(100)-(2×1), with one F on each dimer atom; the site: 1; the atom's end groups at first: F; the kind of bond: one to the solid; the earlier steps' gas: F₂)", "what_changes": "the number of earlier steps on that atom", "here": "2, (*Si)SiF₃, bond to *Si (a back bond)"}], "method": {"slab": "The slab was cut from the bulk crystal, with 7 atomic layers and an H-capped back. The lowest 2 layers and their H are held. For this record DFT relaxed all but the 32 held atoms of the slab's 84 (Si₅₆H₁₆F₁₂), in a periodic cell of 10.87 by 10.87 Å at 90° (1.18 nm²) that is 27.5 Å high. The cell's sides and the held atoms' places were set beforehand, with our DFT code, another plane-wave PAW code.", "dft": "Plane-wave PAW DFT in VASP 6.6.1, with a cutoff of 500 eV, a 2×2 mesh of k-points shifted from Γ by 0.5 and 0.5 of a step, Gaussian smearing of 0.01 eV and a dipole correction. Each gas is one molecule in a box, at the same cutoff. The PAW datasets are VASP's Cl_h, F_GW_new, H_GW and Si, whose projectors are applied in real space on slabs. Structures were converged on r²SCAN+rVV10's own forces, to 0.03 eV/Å unless a doubt says otherwise, by our optimiser, in which a learned potential only chooses the next point. Each energy is then a single point from a fresh start, with its total moment held at a whole number. Where a closed shell on a slab had orbitals that polarise easily, or a narrow gap, a start with opposed moments was tried too, and a triplet if that won, if the gap was narrow or, in r²SCAN+rVV10, if one atom had filled and empty levels close together. A molecule with a small gap was tried at other total moments. Other methods began from r²SCAN+rVV10's moments, and on a slab kept an open shell's total. The lowest state is given, and that search can miss a lower one. The values in HSE06-D3(BJ), rev-vdW-DF2 and RPBE are such single points on r²SCAN+rVV10's structures, and not those methods' own minima or saddles. RPBE has no dispersion term, so can put a state that dispersion binds, as it does a large adsorbed molecule, far too high. Short launches in RPBE start each run, seed its spins, and print the charges of r²SCAN+rVV10's orbitals, which they then hold still. Their energies and forces, of which VASP can warn, aren't used. HSE06's exact exchange is on VASP's coarser grid (PRECFOCK = Fast), which by an estimate puts about 1% of such cases off by 0.02 to 0.05 eV, or over 10% of a small value.", "search": "Paths were searched with the potential PET-MAD (PET-MAD-S 1.6, learned from r²SCAN without spin), with D3(BJ) added. From 1 choice of reacting atoms it relaxed 97 poses with the bonds half made, tried to climb from 3 of them to saddles, and drove the bonds from 10 other starts, and found 6 paths, repeats included. 2 of the lowest paths were then tried in DFT. The record gives one that runs downhill from the gas if there is one, and otherwise the lowest, preferring those without side reactions. Each saddle has a negative curvature in DFT, and was followed down on both sides. A lower path, or another reaction altogether, may exist. Any barrier between the gas and the path's start wasn't searched for in DFT. Beside those counts, a second search from 21 new starts, with another learned potential, offered DFT one further path. The lowest product was also sought by a second search, from new starts.", "clusters": "A value “on a cluster” is the slab's in HSE06-D3(BJ), plus the named method's less HSE06-D3(BJ)'s on H10ClF3Si5, which is cut from each structure around the reacting atoms, with H on its 9 cut bonds. A gas is its own cluster. Those runs are PySCF's, all-electron and scalar-relativistic (X2C), with density fitting and no counterpoise correction. The functionals are in x2c-TZVPPall with added diffuse functions, and the VV10 and rVV10 terms are evaluated on densities that were converged without them. CCSD(T) is on restricted Hartree–Fock orbitals in x2c-TZVPPall, with a frozen core, and without the empty natural orbitals that MP2 and HSE06 hardly fill. MP2 adds those orbitals and the step to x2c-QZVPPall with diffuse functions, without extrapolating. Whatever the cluster leaves out, such as most of a molecule's binding by dispersion, stays the hybrid's. As a test of the cut, the change from r²SCAN+rVV10 to HSE06-D3(BJ) in the barrier differs by 0.01 eV between cluster and slab, or 0% of that value. In six steps of deposition, ωB97M-V's values on a cluster lay a mean 0.07 eV (6%) from its values on the whole slab in our DFT code, mostly binding more, and 0.19 eV (25%) for one adsorption.", "zero_point_terms": "They are harmonic, from the vibrations of 10 atoms at and around the reacting bonds, with all the others held. DFT's are from central differences of 0.03 Å, which soften the turning of an X–H, so that a free H₂'s or HF's reads up to about 200i cm⁻¹. "}, "known_errors": ["Where 17 saddles from the same search were set against experiments, mostly for small molecules on silicon and metals, r²SCAN+rVV10's energy from the gas was off by 0.38 eV on average (70% of their mean size), and too low in 16. Against seven measured activation energies of eliminations from silanes, halodisilanes and germanes in the gas, r²SCAN+rVV10 with zero-point terms was off by 0.18 eV on average (8%), and missed our mark on the changes between like reactions (0.28 eV off, or about 100% of their mean size). On those molecules ωB97M-V (7%) and CCSD(T) (5%) met our marks. The highest step of one atom's removal didn't predict the measured activation energies of eight whole etches of Si and SiO₂, and missed our mark. Three of those, all by halogens or their atoms, had a stage for which no path to a stable product was found, and the other five were off by 0.8 eV on average (about 80%). These checks, and any counts of repeated searches, are from calculations in our DFT code, another code. The quickest 26 of 28 steps that were searched afresh in both codes had the same sort of outcome, though in one a search found only a part of the path. Their r²SCAN+rVV10 barriers and other energies differed by a mean 0.018 eV (under 2%), and by at most 0.05 eV but for two reaction energies (0.13 and 0.28 eV), whose searches probably found different products. The other 2 weren't compared.", "In a random 44 steps with a whole barrier, a harder search from another seed moved that by a mean 0.04 eV (3%), and lowered no highest saddle by over 0.05 eV, but in two it found only a barrier 0.3 or 0.5 eV (5 or 48%) higher. Of eight with a partial or stray path, it lowered one by 1.05 eV (75% of those barriers' mean). Of 11 with no barrier, it gave a saddle in one. ", "Energies are electronic ones, extrapolated to no smearing, with no zero-point, thermal or entropy terms and no spin–orbit coupling. They hold for this slab and coverage, and the slab's size wasn't varied for this case.", "A surface that earlier steps prepared may not be in its lowest form. ", "The earlier steps leave the group in a pit, where its neighbours' new atoms can press on it, and its leaving relieves that strain. "], "reacting_bonds": {"mechanism_searched": "The reacting Si atom gains Cl, and the Si atom from which it parts gains H.", "site_and_mechanism": "directly", "bonds_to_form": ["Si49–Cl85", "Si41–H86"], "bonds_to_break": ["Cl85–H86", "Si49–Si41"]}, "outcome": "One saddle was found on the path.", "values": [{"quantity": "barrier", "definition": "The energy of the saddle less that of the path's start.", "eV": {"r²SCAN+rVV10": 1.65, "CCSD(T) on a cluster": 2.03, "HSE06-D3(BJ)": 1.82, "rev-vdW-DF2": 1.57, "RPBE": 2.0, "ωB97M-V on a cluster": 1.97}, "agreement": "The slab's 3 methods with dispersion span 0.25 eV, or 15% of r²SCAN+rVV10's value.", "zero_point_term_to_add_eV": {"r²SCAN+rVV10": -0.04}}, {"quantity": "saddle's energy from the gas", "definition": "The energy of the saddle less that of the reactants apart. It's negative where the saddle lies below the gas's level.", "eV": {"r²SCAN+rVV10": 1.49, "CCSD(T) on a cluster": 1.9, "HSE06-D3(BJ)": 1.68, "rev-vdW-DF2": 1.43, "RPBE": 2.13, "ωB97M-V on a cluster": 1.84}, "agreement": "The slab's 3 methods with dispersion agree on the sign, and span 0.25 eV, or 17% of r²SCAN+rVV10's value. RPBE, without dispersion, has the same sign as r²SCAN+rVV10.", "zero_point_term_to_add_eV": {"r²SCAN+rVV10": -0.01}}, {"quantity": "reverse barrier", "definition": "The energy of the saddle less that of the path's end.", "eV": {"r²SCAN+rVV10": 2.85, "CCSD(T) on a cluster": 3.37, "HSE06-D3(BJ)": 3.02, "rev-vdW-DF2": 2.7, "RPBE": 3.53, "ωB97M-V on a cluster": 3.31}, "agreement": "The slab's 3 methods with dispersion span 0.32 eV, or 11% of r²SCAN+rVV10's value.", "zero_point_term_to_add_eV": {"r²SCAN+rVV10": -0.08}}, {"quantity": "largest rise", "definition": "Each method's own largest rise from one state to a later one, between the reactants and the products, among the states that it calculated. In r²SCAN+rVV10 it's from the path's start to the saddle.", "eV": {"r²SCAN+rVV10": 1.65, "CCSD(T) on a cluster": 2.03, "HSE06-D3(BJ)": 1.82, "rev-vdW-DF2": 1.57, "RPBE": 2.13, "ωB97M-V on a cluster": 1.97}, "agreement": "The slab's 3 methods with dispersion span 0.25 eV, or 15% of r²SCAN+rVV10's value.", "zero_point_term_to_add_eV": {"r²SCAN+rVV10": -0.04}}, {"quantity": "adsorption energy", "definition": "The energy of the path's start less that of the reactants apart. It's negative where the gas binds, before it reacts. Only places near the reacting sites were searched.", "eV": {"r²SCAN+rVV10": -0.16, "CCSD(T) on a cluster": -0.13, "HSE06-D3(BJ)": -0.15, "rev-vdW-DF2": -0.13, "RPBE": 0.13, "ωB97M-V on a cluster": -0.13}, "agreement": "The slab's 3 methods with dispersion agree on the sign, and span 0.03 eV, or 19% of r²SCAN+rVV10's value. RPBE, without dispersion, has the opposite sign to r²SCAN+rVV10.", "zero_point_term_to_add_eV": {"r²SCAN+rVV10": 0.03}}, {"quantity": "reaction energy", "definition": "The energy of the products apart less that of the reactants apart. It's negative where the step releases energy. The surface after was relaxed from this path's end, and may not be in its lowest form.", "eV": {"r²SCAN+rVV10": -0.92, "CCSD(T) on a cluster": -1.09, "HSE06-D3(BJ)": -0.93, "rev-vdW-DF2": -0.9, "RPBE": -1.65, "ωB97M-V on a cluster": -1.08}, "agreement": "The slab's 3 methods with dispersion agree on the sign, and span 0.03 eV, or 3% of r²SCAN+rVV10's value. RPBE, without dispersion, has the same sign as r²SCAN+rVV10.", "zero_point_term_to_add_eV": {"r²SCAN+rVV10": 0.05}}, {"quantity": "reaction energy before anything leaves", "definition": "The energy of the path's end less that of the reactants apart.", "eV": {"r²SCAN+rVV10": -1.36, "CCSD(T) on a cluster": -1.47, "HSE06-D3(BJ)": -1.34, "rev-vdW-DF2": -1.27, "RPBE": -1.4, "ωB97M-V on a cluster": -1.47}, "agreement": "The slab's 3 methods with dispersion agree on the sign, and span 0.09 eV, or 7% of r²SCAN+rVV10's value. RPBE, without dispersion, has the same sign as r²SCAN+rVV10.", "zero_point_term_to_add_eV": {"r²SCAN+rVV10": 0.07}}, {"quantity": "desorption energy of what leaves", "definition": "The energy of the products apart less that of the path's end. It includes the surface's relaxation afterwards, and no barrier to it was searched for.", "eV": {"r²SCAN+rVV10": 0.44, "CCSD(T) on a cluster": 0.38, "HSE06-D3(BJ)": 0.41, "rev-vdW-DF2": 0.37, "RPBE": -0.25, "ωB97M-V on a cluster": 0.4}, "agreement": "The slab's 3 methods with dispersion agree on the sign, and span 0.07 eV, or 16% of r²SCAN+rVV10's value. RPBE, without dispersion, has the opposite sign to r²SCAN+rVV10.", "zero_point_term_to_add_eV": {"r²SCAN+rVV10": -0.02}}], "rate_constants": {"about": "log₁₀ of rates in s⁻¹ over one saddle at one site, by harmonic transition-state theory. Each takes its method's energies, and r²SCAN+rVV10's quantum vibrations of the atoms that the zero-point terms cover, with those under 50 cm⁻¹ raised to that. The spread is that of the methods with dispersion. It isn't the whole error, since tunnelling, other paths, anharmonic motion and the other atoms' entropy are left out. None is given where a barrier is too low for the theory, or from a molecule that the method binds by under 3kT. They haven't been checked against measurements, and aren't rates of growth or etching.", "tables": [{"of": "From the gas over the saddle. It's for a free site and an ideal gas at 1 Torr, and holds while adsorbed molecules mostly desorb again. None is given where they would mostly fill the site.", "rates": [{"celsius": 25, "log10_per_second": {"r²SCAN+rVV10": -22.3, "CCSD(T) on a cluster": -29.3, "HSE06-D3(BJ)": -25.5, "rev-vdW-DF2": -21.4, "RPBE": -33.1, "ωB97M-V on a cluster": -28.2}, "spread_in_decades": 7.9}, {"celsius": 250, "log10_per_second": {"r²SCAN+rVV10": -11.6, "CCSD(T) on a cluster": -15.5, "HSE06-D3(BJ)": -13.4, "rev-vdW-DF2": -11.0, "RPBE": -17.7, "ωB97M-V on a cluster": -14.9}, "spread_in_decades": 4.5}, {"celsius": 600, "log10_per_second": {"r²SCAN+rVV10": -5.7, "CCSD(T) on a cluster": -8.1, "HSE06-D3(BJ)": -6.8, "rev-vdW-DF2": -5.4, "RPBE": -9.4, "ωB97M-V on a cluster": -7.8}, "spread_in_decades": 2.7}]}, {"of": "From the path's start over the saddle. The molecule can desorb instead, so this doesn't rank gases by how readily they react.", "rates": [{"celsius": 25, "log10_per_second": {"r²SCAN+rVV10": -15.7, "CCSD(T) on a cluster": -22.1, "HSE06-D3(BJ)": -18.6, "rev-vdW-DF2": -14.3, "RPBE": null, "ωB97M-V on a cluster": -21.1}, "spread_in_decades": 7.8}]}, {"of": "Backwards from the path's end over the saddle. The molecule can desorb instead, so this doesn't rank gases by how readily they react.", "rates": [{"celsius": 25, "log10_per_second": {"r²SCAN+rVV10": -35.0, "CCSD(T) on a cluster": -43.8, "HSE06-D3(BJ)": -37.8, "rev-vdW-DF2": -32.5, "RPBE": null, "ωB97M-V on a cluster": -42.8}, "spread_in_decades": 11.3}, {"celsius": 250, "log10_per_second": {"r²SCAN+rVV10": -14.7, "CCSD(T) on a cluster": -19.8, "HSE06-D3(BJ)": -16.4, "rev-vdW-DF2": -13.3, "RPBE": null, "ωB97M-V on a cluster": -19.2}, "spread_in_decades": 6.5}, {"celsius": 600, "log10_per_second": {"r²SCAN+rVV10": -3.9, "CCSD(T) on a cluster": -7.0, "HSE06-D3(BJ)": -4.9, "rev-vdW-DF2": -3.1, "RPBE": null, "ωB97M-V on a cluster": -6.6}, "spread_in_decades": 3.9}]}]}, "notes": ["A separate search over sites and conformers found no product of this equation alone that lies more than 0.05 eV below this path's."], "states": {"about": "All of these are r²SCAN+rVV10's, unless a key names another method. An atom's number is its place in the cell, and a bonded neighbour is any atom within about 1.3 times the sum of the covalent radii, which at a saddle can be a mere contact. Energies count from the surface before the step, with any arriving gas far away. An imaginary wavenumber is from DFT's curvature along a direction that the optimiser's model gave, so its size is roughly a lower limit. Stiff vibrations are the harmonic ones above 1300 cm⁻¹, of the atoms around the reacting bonds alone. A slab's gap and edges are those of the whole thin slab at its k-points, surface states and underside included, so they aren't the material's own. Those points omit Γ, so they can overstate even the slab's gap, and serve only to compare states. Where a molecule has no bound empty level, its LUMO is a state of its box. The dipole is the whole cell's, and is positive where its positive end is on top. Bader's charges are left out where their basins were doubtful, and on a slab with covalent bonds between like atoms, where their signs can mislead. Hirshfeld's are on another scale, and are usually several times smaller. ", "in_order": [{"state": "the surface before the step", "is": "a minimum", "lengths_Å": {"Si49–Si41": 2.33}, "bonded_neighbours_Å": {"Si41": "Si49 2.33, Si50 2.35, Si34 2.36, Si37 2.37", "Si49": "F81 1.57, F73 1.59, F83 1.60, Si41 2.33"}, "hirshfeld_charges_e": {"Si41": -0.01, "Si49": 0.46}, "gap_eV": {"r²SCAN+rVV10": 1.63, "HSE06-D3(BJ)": 2.08}, "band_edges_from_the_vacuum_eV": {"r²SCAN+rVV10": {"highest_filled": -6.89, "lowest_empty": -5.26}, "HSE06-D3(BJ)": {"highest_filled": -7.27, "lowest_empty": -5.18}}, "dipole_e_Å": -1.07}, {"state": "the arriving gas", "is": "a molecule of HCl", "lengths_Å": {"Cl85–H86": 1.28}, "stiff_vibrations_per_cm": [2979], "bonded_neighbours_Å": {"Cl85": "H86 1.28", "H86": "Cl85 1.28"}, "hirshfeld_charges_e": {"Cl85": -0.11, "H86": 0.11}, "homo_lumo_gap_eV": {"r²SCAN+rVV10": 7.79, "HSE06-D3(BJ)": 8.3}}, {"state": "the path's start", "is": "a minimum", "energy_eV": -0.16, "lengths_Å": {"Si49–Cl85": 4.46, "Si41–H86": 4.97, "Cl85–H86": 1.28, "Si49–Si41": 2.33}, "stiff_vibrations_per_cm": [2962], "bonded_neighbours_Å": {"Si41": "Si49 2.33, Si50 2.36, Si34 2.37, Si37 2.37", "Si49": "F81 1.57, F73 1.59, F83 1.60, Si41 2.33", "Cl85": "H86 1.28", "H86": "Cl85 1.28"}, "hirshfeld_charges_e": {"Si41": -0.01, "Si49": 0.46, "Cl85": -0.09, "H86": 0.1}, "gap_eV": {"r²SCAN+rVV10": 1.62, "HSE06-D3(BJ)": 2.08}, "dipole_e_Å": -1.05}, {"state": "the saddle", "is": "a saddle", "energy_eV": 1.49, "lengths_Å": {"Si49–Cl85": 2.81, "Si41–H86": 1.85, "Cl85–H86": 1.74, "Si49–Si41": 2.67}, "angles_deg": {"H86–Cl85–Si49": 33, "Si41–Si49–Cl85": 76, "Cl85–H86–Si41": 140, "Si49–Si41–H86": 38}, "imaginary_wavenumber_per_cm": 754, "stiff_vibrations_per_cm": [1480], "bonded_neighbours_Å": {"Si41": "H86 1.85, Si50 2.37, Si37 2.37, Si34 2.38, Si49 2.67", "Si49": "F81 1.56, F73 1.57, F83 1.60, H86 1.64, Si41 2.67", "Cl85": "none", "H86": "Si49 1.64, Si41 1.85"}, "hirshfeld_charges_e": {"Si41": 0.06, "Si49": 0.51, "Cl85": -0.09, "H86": -0.03}, "gap_eV": {"r²SCAN+rVV10": 1.56, "HSE06-D3(BJ)": 2.02}, "dipole_e_Å": -1.17}, {"state": "the path's end", "is": "a minimum", "energy_eV": -1.36, "lengths_Å": {"Si49–Cl85": 1.99, "Si41–H86": 1.47, "Cl85–H86": 3.6, "Si49–Si41": 4.38}, "stiff_vibrations_per_cm": [2296], "bonded_neighbours_Å": {"Si41": "H86 1.47, Si50 2.33, Si37 2.33, Si34 2.36", "Si49": "F81 1.56, F83 1.56, F73 1.58, Cl85 1.99", "Cl85": "Si49 1.99", "H86": "Si41 1.47"}, "hirshfeld_charges_e": {"Si41": 0.04, "Si49": 0.57, "Cl85": -0.04, "H86": -0.07}, "gap_eV": {"r²SCAN+rVV10": 1.63, "HSE06-D3(BJ)": 2.09}, "dipole_e_Å": -0.92}, {"state": "the surface after the step", "is": "a minimum", "lengths_Å": {"Si41–H86": 1.48}, "stiff_vibrations_per_cm": [2276], "bonded_neighbours_Å": {"Si41": "H86 1.48, Si50 2.33, Si37 2.34, Si34 2.35", "H86": "Si41 1.48"}, "hirshfeld_charges_e": {"Si41": 0.05, "H86": -0.06}, "gap_eV": {"r²SCAN+rVV10": 1.63, "HSE06-D3(BJ)": 2.09}, "band_edges_from_the_vacuum_eV": {"r²SCAN+rVV10": {"highest_filled": -6.77, "lowest_empty": -5.15}, "HSE06-D3(BJ)": {"highest_filled": -7.17, "lowest_empty": -5.08}}, "dipole_e_Å": -1.0}, {"state": "the leaving gas", "is": "a molecule of SiClF₃", "lengths_Å": {"Si49–Cl85": 2.0}, "bonded_neighbours_Å": {"Si49": "F73 1.57, F83 1.57, F81 1.57, Cl85 2.00", "Cl85": "Si49 2.00"}, "hirshfeld_charges_e": {"Si49": 0.6, "Cl85": -0.06}, "homo_lumo_gap_eV": {"r²SCAN+rVV10": 8.68, "HSE06-D3(BJ)": 9.21}}]}, "structures": {"about": "Positions in Å of the reacting groups and the atoms that hold them, with the vacuum along +z. The minima and saddles are r²SCAN+rVV10's. The slab is periodic in its plane, so two bonded atoms may be printed a cell apart.", "the path's start": "Si34 2.75 8.22 12.44; Si37 5.34 5.39 12.39; Si41 4.19 6.91 13.80; Si49 2.81 6.69 15.67; Si50 6.07 7.74 14.95; F73 2.79 8.18 16.21; F81 3.23 5.77 16.87; F83 1.27 6.41 15.37; Cl85 6.05 5.24 18.36; H86 4.78 5.07 18.37", "the saddle": "Si34 2.71 8.21 12.47; Si37 5.37 5.41 12.41; Si41 4.27 6.99 13.80; Si49 2.68 6.56 15.90; Si50 6.12 7.84 14.99; F73 2.90 7.99 16.50; F81 2.26 5.53 17.00; F83 1.38 6.68 14.99; Cl85 5.21 5.71 16.77; H86 4.19 6.10 15.42", "the path's end": "Si34 2.72 8.15 12.45; Si37 5.45 5.43 12.25; Si41 4.20 6.79 13.68; Si49 2.23 7.01 17.59; Si50 5.96 7.68 14.92; F73 2.50 7.69 16.19; F81 1.89 8.13 18.62; F83 1.00 6.04 17.44; Cl85 3.83 5.98 18.16; H86 3.51 5.84 14.57"}, "run_times": ["search for the lowest product with the learned potential PET-MAD and D3(BJ), 3 runs (82 to 86 atoms): 135 to 257 s each on 16 vCPUs (AMD EPYC, Intel Xeon).", "relaxations with the learned potential PET-MAD and D3(BJ) (84 atoms): 227 s on 8 vCPUs (AMD EPYC).", "search for the step's paths with the learned potential PET-MAD and D3(BJ) (86 atoms): 2,949 s on 16 vCPUs (AMD EPYC).", "starts for a second search with the learned potential PET-MAD and D3(BJ) (86 atoms): 315 s on 8 vCPUs (AMD EPYC).", "searches for saddles and their ends with a learned potential, and not DFT (86 atoms): 74 s on one shared H100.", "single points on a second search's paths with the learned potential PET-MAD and D3(BJ) (86 atoms): 49 s on 4 vCPUs (AMD EPYC).", "first guesses at the step's saddles with the learned potential PET-MAD and D3(BJ) (86 atoms): 226 s on 16 vCPUs (Intel Xeon).", "relaxations with a learned potential, and not DFT (81 atoms): 16 s on one shared H100.", "checks of the proposed structures with the learned potential PET-MAD and D3(BJ) (86 atoms): 53 s on 8 vCPUs (AMD EPYC).", "single points of a molecule or a capped cluster in HSE06-D3(BJ), ωB97M-V, r²SCAN+rVV10, in a triple-zeta basis, in PySCF, 7 runs (2 to 19 atoms): 6 to 182 s each on 8 vCPUs (AMD EPYC, Intel Xeon).", "CCSD(T) of a molecule or a capped cluster in a triple-zeta basis, with MP2 in a quadruple-zeta one, in PySCF, 4 runs (17 to 19 atoms): 508 to 995 s each on 16 vCPUs (AMD EPYC, Intel Xeon).", "CCSD(T) of a molecule or a capped cluster in a triple-zeta basis, with MP2 in a quadruple-zeta one, in PySCF, 3 runs (2 to 14 atoms): 8 to 66 s each on 8 vCPUs (AMD EPYC, Intel Xeon)."]}